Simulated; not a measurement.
{"formula": "SiC", "space_group": "F-43m", "property": "the optical frequencies, with the atoms that move in each", "method": {"name": "lattice dynamics at Γ, starting from the crystal as relaxed in PBEsol", "program": "our DFT code", "run_in": "PBEsol", "as_run": ["Our DFT code calculated the vibrations at Γ by perturbation theory in PBEsol, for the relaxed crystal."], "in_general": "The harmonic frequencies at the zone centre of the primitive cell are calculated in the ground state's own method and magnetic order, for a metal or an insulator. They leave out the longitudinal shift, anharmonicity and the rest of the zone, so they can't show that a crystal is stable. Against 15 or more crystals' measurements, r²SCAN's and HSE06's highest frequency was typically 2 or 3% off, more if soft. Our DFT code gives the force constants, or VASP the forces on displaced atoms, from which our own scripts take them. The scripts impose the crystal's symmetry and the acoustic sum rule, and find the modes."}, "notes": ["Our DFT code calculated the vibrations at Γ by perturbation theory in PBEsol, for the relaxed crystal."], "values": {"lowest_optical_vibration_at_Γ_in_cm⁻¹": 787, "highest_vibration_at_Γ_without_the_longitudinal_shift_in_cm⁻¹": 787}, "structure": {"cell": {"a": 4.357}, "sites": [["Si", "4a", 0, 0, 0], ["C", "4c", 0.25, 0.25, 0.25]], "relaxed_in": "PBEsol", "starting_structure": "a measured one from the Crystallography Open Database"}, "notes_on_the_results": {"notes": ["Optical vibrations at Γ in cm⁻¹: 787 (×3). Its kinetic energy is 70% C and 30% Si. In a polar crystal these are the transverse frequencies.", "Each element's frequency in cm⁻¹, if one of its atoms moved in every primitive cell, all in step, with the other atoms held, as a root mean square over sites and directions: Si 431 and C 658. That leaves out the forces between an atom and its own copies, the nearest 3.1 Å away, so an atom that moved alone could be far faster. The root mean square of all the frequencies at Γ, with the three acoustic ones as zero, is 556 cm⁻¹."]}, "run_times": {"this_calculation": ["Our DFT code, PBEsol DFPT Γ-point phonons with their ground state (2 atoms, 432 k-points): 1 s on 4 vCPUs (Intel Xeon)."]}}